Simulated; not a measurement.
{"formula": "LaFe9Ge4", "space_group": "I4/mcm", "property": "Bader charges", "method": {"name": "r²SCAN, with Bader's analysis of the density", "program": "our DFT code", "known_error": "In our tests on over 100 crystals, our DFT code's and VASP's mean charges of an element differed by 0.01 e in the median, and by about 0.3 e at most, in perchlorates, where our DFT code's match a calculation with all the electrons."}, "notes": ["Sites are numbered by element in the order of the structure's list, and are given only where an element's atoms differ by 0.05 e or more.", "A Bader charge is not an oxidation state: in a salt it's usually smaller, and in an alloy it also counts how the atoms share the space.", "Our own script averages the atoms' charges, and gives any maximum of the density on a bond between two like atoms of a non-metal or metalloid to those atoms.", "Electrons between the atoms, as in an electride, count as an atom's unless the density has a maximum there.", "The remaining notes are on the crystal's structure and ground state.", "r²SCAN puts the magnetic metals Cr, Fe and Co too low in energy beside many of their compounds, so one that has been made can seem unstable, most of all where that element is among its competing phases.", "r²SCAN can give a metal moments that are too large, or that the real one lacks, and can choose the wrong order."], "values": {"mean_charges_e": {"La": 1.54, "Fe": 0.1, "Ge": -0.6}, "charges_of_unlike_sites_e": {"Fe1": 0.04, "Fe2": 0.09, "Fe3": 0.11}, "mean_basin_volumes_Å3": {"La": 21.6, "Fe": 12.5, "Ge": 17.4}}, "structure": {"cell": {"a": 8.232, "c": 12}, "sites": [["La", "4a", 0, 0, 0.25], ["Fe", "4d", 0, 0.5, 0], ["Fe", "16k", 0.0623, 0.2041, 0], ["Fe", "16l", 0.1109, 0.6109, 0.3248], ["Ge", "16l", 0.1814, 0.6814, 0.1255]], "relaxed_in": "r²SCAN", "starting_structure": "a calculated one from the Alexandria database"}, "ground_state": {"method": "r²SCAN", "program": "our DFT code", "energy_above_hull_meV_per_atom": 38, "magnetic_order": "ferromagnetic"}, "run_times": {"this_property": ["Our DFT code, r²SCAN single point with Bader charges (28 atoms, 6×6×6 k-mesh, spin-polarised): 2.5 min on 16 vCPUs (Intel Xeon)."]}}